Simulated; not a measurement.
{"formula": "AuAlTe2", "space_group": "Cc", "property": "electric field gradients and quadrupole couplings", "method": {"name": "r²SCAN+rVV10", "program": "dft", "known_error": "These runs use's own PAW data, which differ from the ground state's."}, "notes": ["The gradients are for atoms at rest. Vzz is the tensor's principal value of largest size. A coupling is the size of eQVzz/h, for the isotope's tabulated quadrupole moment Q (Stone, IAEA, INDC(NDS)-0833, 2021). A site's number counts its element's sites in the structure's order.", "Spin–orbit coupling is left out, which can move the gradients at and beside Au and Te. In our tests it moved some heavy elements' by next to nothing, and Bi's in Bi₂Se₃ by over half.", "The remaining notes are on the crystal's structure and ground state.", "Without spin–orbit coupling, a narrow gap in r²SCAN+rVV10 of a compound of Sb, Te, Hg or Tl can be too wide as well as too narrow.", "With spin–orbit coupling a gap in r²SCAN+rVV10 is usually too narrow, so it needn't be nearer the real one than the gap without."], "values": {"sites": {"Au": {"Vzz_1e21_V_per_m2": 38.0, "asymmetry": 0.29, "Vzz_axis": "at 71° to its shortest bond (to Al)", "isotope": "197Au", "quadrupole_coupling_size_MHz": 502, "highest_NQR_line_MHz": 255}, "Al": {"Vzz_1e21_V_per_m2": 1.45, "asymmetry": 0.49, "isotope": "27Al", "quadrupole_coupling_size_MHz": 5.13, "highest_NQR_line_MHz": 1.47}, "Te1": {"Vzz_1e21_V_per_m2": -26.6, "asymmetry": 0.31}, "Te2": {"Vzz_1e21_V_per_m2": -12.0, "asymmetry": 0.61}}}, "structure": {"cell": {"a": 8.422, "b": 11.79, "c": 6.274, "beta": 129.71}, "sites": [["Au", "4a", 0, 0.2252, 0], ["Al", "4a", 0.0974, 0.243, 0.6879], ["Te", "4a", 0.332, 0.0997, 0.1369], ["Te", "4a", 0.3643, 0.3815, 0.7409]], "relaxed_in": "r²SCAN+rVV10", "starting_structure": "a calculated one from the Alexandria database"}, "ground_state": {"method": "r²SCAN+rVV10", "program": "dft", "energy_above_hull_meV_per_atom": 44, "magnetic_order": "none"}, "notes_on_the_results": {"notes": ["By Löwdin's projections in the DFT code, Au's d orbitals hold 9.74 electrons, and dxy + dx²−y² − (dxz + dyz)/2 − dz² is −0.08, with z along the axis of Vzz. These counts move charge from anions to cations, so they compare only between sites with like neighbours, and to about 0.03 electron. A positive imbalance makes Vzz more positive, but uneven p orbitals, which aren't counted, often outweigh it.", "The gradient at Au is less sure than the known error says. Those of linear gold(I) were 11 to 38% too small, and those of square-planar gold(III) up to 1.9 mm/s off, most of all where the measured one is near zero.", "The remaining notes are on the crystal's structure and ground state.", "Another structure of this formula, one from OQMD in space group Ibam, lies 37 meV per atom below the crystal."]}, "run_times": {"this_property": ["r²SCAN+rVV10 single point with electric field gradients (8 atoms, 175 k-points): 53 s on 4 vCPUs (Intel Xeon).", "r²SCAN+rVV10 single point (8 atoms, 175 k-points): 66 s on 4 vCPUs (AMD EPYC).", "Together these used 7.9 vCPU-minutes."]}}